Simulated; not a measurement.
{"formula": "Y2Au2Sn3", "space_group": "Cmcm", "property": "orbital make-up of the electronic states", "method": {"name": "r²SCAN, with Löwdin's projections of the states", "program": "our DFT code", "known_error": "In our tests on 61 crystals, our DFT code and VASP agreed within 0.05 eV on a centre and 1 point on a share nine times in ten, but another choice of orbitals often changes a share by 10 to 60% of itself, and typically moves a centre by 0.1 eV, or by 0.3 for an early metal's d and 0.7 for a metal's p."}, "notes": ["Our DFT code projects the states on free atoms' orbitals, made orthogonal by Löwdin's method, and our own script averages over energy, so counts and shares are approximate.", "A shell's centre is the mean energy of the middle 80% of its filled states, over all its element's atoms, and its marks are the means around their 10% and 90% points. Its count includes its share of the bonds, so a formally empty shell has one too.", "Energies are from the Fermi level, and states are counted down to −12 eV, or −17 for Y 4d, Sn 5s and Sn 5p. A shell may have gaps between its marks, so its centre is a mean and needn't be a level. Weight in a distant band can pull a mark far out, and the centre too.", "Densities of states are of both spins, and are converged to about 5%, except beside narrow peaks and in dips. Those at the Fermi level are averaged over about 0.1 eV, so beside a steep edge they take in its tail.", "The rest of the states lies in shells that aren't named, such as most elements' outer s, or in no orbital, as between the atoms. Most metals' empty p shells aren't projected on, so their neighbours' counts and shares take in part of that weight.", "The d shell of Y is wide enough to take in part of the neighbours' states, so its weight in the filled states and at the Fermi level can be too high.", "These states are calculated without spin–orbit coupling, which would split Au 5d and Sn 5p.", "The remaining notes are on the crystal's structure and ground state.", "r²SCAN puts grey tin, the reference for Sn, about 0.1 eV per atom too far below white tin, the metal (against the real difference in Mehl et al., arXiv:2010.07168). So a metal's formation energy can be about 0.1 eV too high for each Sn atom, as our fit to measured intermetallics also finds, with a wide scatter. That changes its energy above the hull only where elemental Sn is a competing phase."], "caution": "The crystal's structure or ground state is in some doubt; see the notes after the results.", "structure": {"cell": {"a": 4.677, "b": 21.062, "c": 6.739}, "sites": [["Y", "4c", 0, 0.0235, 0.25], ["Y", "4c", 0, 0.8415, 0.25], ["Au", "8f", 0, 0.2905, 0.4891], ["Sn", "4c", 0, 0.1791, 0.25], ["Sn", "8f", 0, 0.4251, 0.0278]], "relaxed_in": "r²SCAN", "starting_structure": "a guess, made by putting other elements into a known structure and scaling its cell"}, "values": {"filled_shells": {"Y 4d": {"electrons_per_atom": 2.2, "centre_eV": -2.46, "lower_mark_eV": -7.0, "upper_mark_eV": -0.4}, "Au 5d": {"electrons_per_atom": 9.6, "centre_eV": -5.02, "lower_mark_eV": -6.3, "upper_mark_eV": -3.5}, "Sn 5s": {"electrons_per_atom": 1.5, "centre_eV": -7.38, "lower_mark_eV": -9.6, "upper_mark_eV": -2.6}, "Sn 5p": {"electrons_per_atom": 2.8, "centre_eV": -2.91, "lower_mark_eV": -6.7, "upper_mark_eV": -0.7}}, "states_at_the_fermi_level_per_eV_per_atom": 0.3, "mean_states_per_eV_per_atom_in_ranges_from_the_fermi_level": {"−1.5 to 0 eV": 0.45, "−0.3 to 0 eV": 0.35, "0 to 0.3 eV": 0.3, "0 to 1.5 eV": 0.41}, "shares_at_the_fermi_level_percent": {"Y 4d": 39, "Sn 5p": 36, "Sn 5s": 6, "Au 5d": 5, "the rest": 14}, "states_at_the_fermi_level_per_eV_per_atom_of_its_element": {"Y 4d": 0.41, "Au 5d": 0.053, "Sn 5s": 0.04, "Sn 5p": 0.25}}, "ground_state": {"method": "r²SCAN", "program": "our DFT code", "energy_above_hull_meV_per_atom": 183, "magnetic_order": "none"}, "notes_on_the_results": {"notes": ["Within 1.5 eV of the Fermi level the density of states, per eV and atom and averaged over about 0.1 eV, is highest (0.66) at the upper end of that range. Within 1.5 eV of the Fermi level it is lowest (0.26) at +0.10 eV.", "The remaining notes are on the crystal's structure and ground state.", "The crystal's relaxation moved far from the starting structure."]}, "run_times": {"this_property": ["Our DFT code, r²SCAN single point with density of states (14 atoms, 384 k-points, 2,250-point k-mesh for the density of states): 69 s on 16 vCPUs (AMD EPYC)."]}}